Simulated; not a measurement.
{"formula": "YNbSn", "space_group": "P4/nmm", "property": "orbital make-up of the electronic states", "method": {"name": "r²SCAN, with Löwdin's projections of the states", "program": "our DFT code", "known_error": "In our tests on 61 crystals, our DFT code and VASP agreed within 0.05 eV on a centre and 1 point on a share nine times in ten, but another choice of orbitals often changes a share by 10 to 60% of itself, and typically moves a centre by 0.1 eV, or by 0.3 for an early metal's d and 0.7 for a metal's p."}, "notes": ["Our DFT code projects the states on free atoms' orbitals, made orthogonal by Löwdin's method, and our own script averages over energy, so counts and shares are approximate.", "A shell's centre is the mean energy of the middle 80% of its filled states, over all its element's atoms, and its marks are the means around their 10% and 90% points. Its count includes its share of the bonds, so a formally empty shell has one too.", "Energies are from the Fermi level, and states are counted down to −17 eV. A shell may have gaps between its marks, so its centre is a mean and needn't be a level. Weight in a distant band can pull a mark far out, and the centre too.", "Densities of states are of both spins, and are converged to about 5%, except beside narrow peaks and in dips. Those at the Fermi level are averaged over about 0.1 eV, so beside a steep edge they take in its tail.", "The rest of the states lies in shells that aren't named, such as most elements' outer s, or in no orbital, as between the atoms. Most metals' empty p shells aren't projected on, so their neighbours' counts and shares take in part of that weight.", "The d shell of Y is wide enough to take in part of the neighbours' states, so its weight in the filled states and at the Fermi level can be too high.", "These states are calculated without spin–orbit coupling, which would split Sn 5p.", "The remaining notes are on the crystal's structure and ground state.", "r²SCAN can give a metal moments that are too large, or that the real one lacks, and can choose the wrong order."], "structure": {"origin_choice": 2, "cell": {"a": 4.192, "c": 8.197}, "sites": [["Y", "2c", 0.25, 0.25, 0.3508], ["Nb", "2a", 0.75, 0.25, 0], ["Sn", "2c", 0.25, 0.25, 0.7514]], "relaxed_in": "r²SCAN", "starting_structure": "a calculated one from the Alexandria database"}, "values": {"filled_shells": {"Y 4d": {"electrons_per_atom": 2.1, "centre_eV": -1.77, "lower_mark_eV": -5.7, "upper_mark_eV": -0.3}, "Nb 4d": {"electrons_per_atom": 4.3, "centre_eV": -1.65, "lower_mark_eV": -4.0, "upper_mark_eV": -0.5}, "Sn 5s": {"electrons_per_atom": 1.3, "centre_eV": -7.8, "lower_mark_eV": -8.5, "upper_mark_eV": -5.8}, "Sn 5p": {"electrons_per_atom": 3.1, "centre_eV": -2.45, "lower_mark_eV": -3.9, "upper_mark_eV": -1.0}}, "states_at_the_fermi_level_per_eV_per_atom": 0.4, "mean_states_per_eV_per_atom_in_ranges_from_the_fermi_level": {"−1.5 to 0 eV": 0.94, "−0.3 to 0 eV": 0.49, "0 to 0.3 eV": 0.42, "0 to 1.5 eV": 0.63}, "shares_at_the_fermi_level_percent": {"Nb 4d": 48, "Y 4d": 36, "Sn 5p": 10, "the rest": 5}, "states_at_the_fermi_level_per_eV_per_atom_of_its_element": {"Y 4d": 0.44, "Nb 4d": 0.59, "Sn 5s": 0.005, "Sn 5p": 0.12}}, "ground_state": {"method": "r²SCAN", "program": "our DFT code", "energy_above_hull_meV_per_atom": 49, "magnetic_order": "ferromagnetic"}, "notes_on_the_results": {"notes": ["Within 1.5 eV of the Fermi level the density of states, per eV and atom and averaged over about 0.1 eV, is highest (1.67) at −1.20 eV. It stays above half of that from −1.43 to −0.63 eV. Within 1.5 eV of the Fermi level it is lowest (0.39) at +0.05 eV."]}, "run_times": {"this_property": ["Our DFT code, r²SCAN single point with density of states (6 atoms, 405 k-points, 2,048-point k-mesh for the density of states, spin-polarised): 25 s on 16 vCPUs (AMD EPYC)."]}}